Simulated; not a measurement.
{"film": "amorphous In–Zn oxide (In:Zn = 1:2)", "defect": "an oxygen vacancy", "series": "Oxygen vacancies in amorphous In–Zn oxide (In:Zn = 1:2), from site to site", "method": "Plane-wave PAW DFT in our DFT code, at the one k-point (¼, ¼, ¼) and at the film's own fixed lattice. r²SCAN found the structures, with the middle of a smooth cutoff at 330 eV in the searches and then at 540 eV. HSE06, DD-PBE0 and HISS are single points at those structures, at 510 eV. DD-PBE0 has 1/ε∞ = 0.249 of exact exchange, by the film's calculated ε∞, and HISS is a double range-separated hybrid. An even number of electrons was relaxed without spin, and then tested for a lower magnetic state in r²SCAN, but in the hybrids only at saddles with a narrow gap. \"HSE06, relaxed\" is no single point, but has each structure converged again in HSE06. At each charge DFT relaxed starting structures about the site, and for a full shell that stayed there a learned potential proposed more. The lowest form at the site was taken, which needn't be the lowest in the cell. Where hops were searched, it then settled, step by step, into any lower minimum that it reaches with its electrons kept, either over less than 0.2 eV or, if that minimum is no hop away, by a way no higher than its lowest hop. Values are for the settled form unless they say otherwise. A vacancy lies at that O site of the perfect film which is left over when all O are matched to those by the least movement, so it can move while trapped electrons stay on some of the same metals. An ionised one often settles at another site, and its main level then includes that move. Annealing, which wasn't done, would let an ionised one find lower sites and the glass close up further about it, and so raise its levels. A formation energy has the Fermi level at the conduction edge, counts O from ½O₂ and H from ½H₂ at rest, and has Kumagai and Oba's correction for a charge's images. A level (q/q′) is the Fermi level at which those charges tie. Levels are counted from the same method's conduction edge in the perfect cell, with its atoms at rest, so a negative one is in the gap and a positive one in the band. That edge is at Γ, from a 2×2×2 mesh. Electrons that spread over more than a quarter of the atoms are the band's, and give no value. Atoms' shares and charges, lengths and harmonic wavenumbers are r²SCAN's. A free energy adds the ideal gas and three modes for each atom that comes or goes, and no other change in the film's vibrations or edges. To see whether the glass itself had relaxed, each full shell's form was undone, with any missing O put back in the best of up to 25 holes. A form one hop away wasn't, and may include such a gain. It's the end of one of the lowest few hops, and others may end lower. In, Ga and Zn count as bonded to O within 2.65, 2.35 and 2.5 Å, and to H within 2.45, 2.2 and 2.25. A bond to O is broken or made if it passes that by 0.15 Å on both sides. Coordinates are in Å from the O, the vacant site, the H or the middle of two H.", "film's_making": "The film is modelled by 7 cubic, periodic and stoichiometric cells of 156 atoms, with no surface and no hydrogen of their own. A learned potential cooled each from a melt, at 10 K/ps from 1,900 to 700 K, at no pressure. 1 more of this film's cells was dropped for beginning to crystallise. r²SCAN relaxed the cells to zero pressure, though a cube keeps a shear stress of about 1 GPa, and aged them: it put a vacancy (neutral, and +2) or a proton at each O, or a hydride beside each metal atom, relaxed, undid that and relaxed again, and kept any form that was over 0.04 eV lower with no O–O or metal–metal bond. A wider search can still find lower ones. A sputtered or ALD film isn't made so, and its structure may differ.", "known_errors": "At 34 sites r²SCAN's search was repeated with twice the effort and another seed. Of their 60 forms, 49 kept their energy within 0.05 eV. Seven came out lower, by up to 0.4 eV (about 30% of r²SCAN's gap), and four higher, by up to 0.75. Forms in five compositions were relaxed again in cells eight times as large, in r²SCAN at the lower cutoff and with no new search. Some bare vacancies then gave their electrons to the band, and fell by 0.4 to 1.5 eV (30% of r²SCAN's gap or more), so the small cell can hold forms that a film wouldn't. They were all three neutral ones whose filled level lay within 0.3 eV of the conduction edge, three of 13 from there to 0.7, and seven of nine at +1 within 0.6, but none of 13 deeper forms. With electrons kept at the defect, 39 levels moved by 0.05 eV (root mean square; 4% of that gap), and 81 formation energies by 0.06, but 20 others, in which more than five atoms move over 0.5 Å, by 0.18 (15%). At the same structures, 16 r²SCAN levels differed in VASP by 0.04 eV, and 40 formation energies by 0.07 (root mean squares; 3 and 5% of the gap). From each method's conduction edge, 29 levels lay on average 0.57 eV higher in r²SCAN than in the RPA with G₀W₀'s edge, and 0.40 higher in HSE06 (19 and 14% of G₀W₀'s gap). DD-PBE0's and HISS's differed from the RPA's by 2 and 5% of it (root mean squares), though their gaps are 17% wider. Where the ionised vacancy barely stays at its site, how far it settles depends on the search. ", "lab_check": "We found no measured thermodynamic level or formation energy of this defect in an amorphous film, so those and their trends with composition are unchecked. In crystalline ZnO, each method makes the vacancy deep, with no stable +1 charge, as is observed. Its filled level's depth there was 32% (1.0 eV) less than its absorption peak's energy in HSE06, which misses our bar of 0.8 eV, and 9 to 11% less in DD-PBE0 and HISS. With no bar set, 53 neutral vacancies' filled levels in amorphous InGaZnO₄ were compared with the mean optical depths of states in two sorts of transistor, which were put down to vacancies only by comparison with DFT. On average HSE06's were 17 and 31% too shallow, DD-PBE0's 36 and 13% too deep, and HISS's within 15%. HSE06's gap of amorphous InGaZnO₄ is 21% under measured ones, and DD-PBE0's and HISS's are 8 to 9% over.", "cell": {"atoms": "In24 Zn48 O84", "side_Å": 12.61, "film's_density_g/cm³": 6.17}, "site": "cell 6, site 130 (Zn3), an O that was chosen at random, apart from its cell's others", "that_O_in_the_perfect_film": {"its_metals_(and_how_many_O_each_has)": "Zn at 1.86 Å (4 O), Zn at 1.90 Å (4 O), Zn at 1.90 Å (4 O)", "Bader_charge_e": -1.26, "electron's_potential_energy_over_the_mean_at_O_eV": 0.43, "atoms_within_3.5_Å_xyz": "O 0.00 0.00 0.00; Zn 1.03 1.49 0.43; Zn -0.49 -0.65 1.71; Zn 0.57 -1.68 -0.68; O -0.09 -2.59 1.05; Zn -1.34 -0.16 -2.45; O -1.57 1.62 -1.96; O 1.87 1.99 -1.31; Zn 0.08 2.51 -1.93; O -0.16 -1.75 -2.72; O -2.54 -1.41 -1.52; O 0.25 2.67 1.89; O 0.63 -0.20 3.24; O -2.35 -0.97 2.16"}, "cell's_gap_eV": {"r²SCAN": 1.11, "HSE06": 2.24, "DD-PBE0": 2.92, "HISS": 3.13, "HSE06, relaxed": 2.27}, "calculated_static_permittivity_in_the_correction": 14.1, "charges": [{"charge": "+2", "starting_structures": "28, of which 2 went to another place or bonding", "film's_change": {"furthest_move": "Zn by 1.10 Å", "move_over_0.5_Å": "1 Zn, 1 In and 2 O", "bonds_broken": "3 In–O and 1 Zn–O", "bonds_made": "2 In–O and 1 Zn–O"}, "atoms_within_3.5_Å_xyz": "Zn -0.47 -0.68 1.90; Zn 1.02 1.87 0.43; O -0.10 -2.31 0.97; O -1.43 1.36 -1.54; Zn 0.00 -2.59 -0.97; O 1.75 1.80 -1.27; Zn -1.33 -0.29 -2.50; Zn -0.03 2.49 -2.03; O -2.56 -1.33 -1.45; O 0.17 2.60 1.93; O -2.33 -0.86 2.15; O 0.72 -0.14 3.23; O -0.23 -1.94 -2.84", "formation_energy_eV": {"r²SCAN": 2.98, "HSE06": 3.23, "DD-PBE0": 3.85, "HISS": 4.32, "HSE06, relaxed": 3.28}, "of_which_the_images'_correction_in_r²SCAN_eV": 0.34, "a_lower_form_one_hop_away": {"hop": "the vacancy moves", "barrier_in_r²SCAN_eV": 0.3, "formation_energy_eV": {"r²SCAN": 2.97, "HSE06": 3.22, "DD-PBE0": 3.83, "HISS": 4.19, "HSE06, relaxed": 3.27}}}, {"charge": "+1", "starting_structures": "4, of which 1 gave electrons to the conduction band", "trapped_electrons": {"of_the_highest_filled_level": "Zn with 3 O has 20% (and gains 0.28 e), Zn with 3 O has 19% (and gains 0.27 e)", "closest_of_those_metals": "Zn–Zn at 2.63 Å, against 2.92 in the perfect film"}, "film's_change": {"furthest_move": "O by 0.60 Å", "move_over_0.5_Å": "1 O"}, "trapped_electrons'_Kohn–Sham_level_eV": {"r²SCAN": -0.46, "HSE06": -1.03, "DD-PBE0": -1.69, "HISS": -1.6, "HSE06, relaxed": -1.03}, "formation_energy_eV": {"r²SCAN": 3.2, "HSE06": 3.3, "DD-PBE0": 3.61, "HISS": 4.05, "HSE06, relaxed": 3.32}, "of_which_the_images'_correction_in_r²SCAN_eV": 0.11}, {"charge": "0", "starting_structures": "35", "trapped_electrons": {"of_the_highest_filled_level": "Zn with 3 O has 16% (and gains 0.47 e), Zn with 3 O has 13% (and gains 0.37 e), Zn with 3 O has 11% (and gains 0.29 e)", "closest_of_those_metals": "Zn–Zn at 2.44 Å, against 2.92 in the perfect film"}, "film's_change": {"furthest_move": "O by 0.44 Å"}, "atoms_within_3.5_Å_xyz": "Zn 0.99 1.12 0.34; Zn -0.35 -0.54 1.52; Zn 0.62 -1.45 -0.61; O -1.45 1.53 -1.58; O -0.06 -2.53 1.00; Zn -1.39 -0.10 -2.51; O 1.80 1.88 -1.32; O -0.14 -1.66 -2.61; O -2.21 -0.88 2.04; O 0.21 2.62 1.81; Zn 0.05 2.60 -1.91; O -2.56 -1.36 -1.54; O 0.62 -0.22 3.22; O 2.82 1.64 1.18; O 2.18 -2.35 -1.33", "trapped_electrons'_Kohn–Sham_level_eV": {"r²SCAN": -0.63, "HSE06": -1.26, "DD-PBE0": -1.92, "HISS": -1.8, "HSE06, relaxed": -1.29}, "formation_energy_eV": {"r²SCAN": 2.98, "HSE06": 2.83, "DD-PBE0": 2.83, "HISS": 3.25, "HSE06, relaxed": 2.82}}], "level_(+2/0)_from_the_conduction_edge_eV": {"r²SCAN": 0.0, "HSE06": -0.2, "DD-PBE0": -0.51, "HISS": -0.53, "HSE06, relaxed": -0.23}, "that_level_with_the_lower_forms_one_hop_away_eV": {"r²SCAN": 0.0, "HSE06": -0.19, "DD-PBE0": -0.5, "HISS": -0.47, "HSE06, relaxed": -0.22}, "stable_charge_at_the_conduction_edge,_before_any_hop": {"r²SCAN": "0", "HSE06": "0", "DD-PBE0": "0", "HISS": "0", "HSE06, relaxed": "0"}, "those_methods_agree_on_it": true, "levels_with_every_charge_at_the_chosen_site_eV": {"(+2/+1)": {"r²SCAN": 0.22, "HSE06": 0.06, "DD-PBE0": -0.24, "HISS": -0.27, "HSE06, relaxed": 0.04}, "(+1/0)": {"r²SCAN": -0.23, "HSE06": -0.47, "DD-PBE0": -0.78, "HISS": -0.79, "HSE06, relaxed": -0.5}}, "correlation_energy_U_there,_the_second_electron's_level_less_the_first's_eV": {"r²SCAN": -0.45, "HSE06": -0.53, "DD-PBE0": -0.54, "HISS": -0.52, "HSE06, relaxed": -0.54}, "notes": ["At charge +1, in r²SCAN, the highest filled level lies over the conduction edge or within 0.6 eV of it, so in a larger cell the band may take its electrons.", "In r²SCAN, the other charge is the stable one after that hop."], "note_on_the_runs": "A run of rough relaxations has up to four, with the time of all and the steps of the longest.", "run_times": ["rough r²SCAN relaxations of a search, in our DFT code, 26 runs (155 to 156 atoms): 37 to 551 s each on 8 vCPUs (AMD EPYC).", "relaxations with a learned potential, and not DFT, 2 runs (155 atoms): 6 to 8 s each on one shared H100.", "r²SCAN relaxation and single point, in our DFT code, 3 runs (155 atoms): 145 to 331 s each on 8 vCPUs (AMD EPYC).", "single points in HSE06, DD-PBE0, HISS, with the search for lower states, in our DFT code, 3 runs (155 atoms): 531 to 4,049 s each on 16 vCPUs (AMD EPYC, Intel Xeon).", "HSE06 relaxation and single point, in our DFT code, 3 runs (155 atoms): 412 to 1,827 s each on 16 vCPUs (AMD EPYC, Intel Xeon).", "rough r²SCAN relaxations of a search, in our DFT code, 5 runs (155 to 156 atoms): 70 to 239 s each on 4 vCPUs (AMD EPYC, Intel Xeon).", "the molecule O₂ in each method, in our DFT code (2 atoms): 65 s on one H200.", "r²SCAN force constants by finite differences, in our DFT code (156 atoms): 175 s on 8 vCPUs (AMD EPYC).", "r²SCAN relaxation and single point, in our DFT code (156 atoms): 10 s on one H200.", "single points in HSE06, DD-PBE0, HISS, with the search for lower states, in our DFT code (156 atoms): 33 s on one H200.", "HSE06 relaxation and single point, in our DFT code (156 atoms): 28 s on one H200.", "single points in r²SCAN, HSE06, DD-PBE0, HISS, with the search for lower states, in our DFT code (156 atoms): 98 s on one H200.", "single points in HSE06, with the search for lower states, in our DFT code (156 atoms): 31 s on one H200."]}